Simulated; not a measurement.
{"reaction": "[Ag(H₂O)₄]⁺ + Cl⁻ ⇌ [AgCl(H₂O)₃] + H₂O", "what": "Binding of Cl⁻, to give Ag(I) with 1 × chloride, at a net charge of 0", "ligand": {"name": "chloride", "as_a_neutral_molecule": "HCl", "SMILES_without_its_movable_protons,_and_with_its_donors_numbered": "[Cl-:1]"}, "about": "An equilibrium in water at 25 °C and infinite dilution, of the sort that decides what wet etches, cleans and polishes dissolve and keep in solution. A complex here has one central atom, and is given in its lowest form found, with whatever number of bound waters that has. Ions and ligands are crossed to fill series, so many of these species would really precipitate, polymerise or react further, or form too slowly to be seen, and none of that is considered.", "series": ["Binding of Cl⁻, to give M(I) with 1 × chloride, at a net charge of 0", "Binding of L, with a charge of −1, to give Ag(I) with 1 × L, at a net charge of 0", "Binding of Cl⁻, to give Ag(I) with n × chloride, at a net charge of +1 − n"], "method": {"solvent": "There are two models of the water, both inside a continuum. The fuller one gives each solute 12 explicit outer waters, beyond any that are bound to its centre. The other has no outer waters. The continuum has no hydrogen bonds, and hydrates small or highly charged ions too weakly, so without outer waters a reaction that neutralises charge is often too favourable by many powers of ten.", "structures": "The learned potential OrbMol-v2, with a cheap continuum and corrections from DFT, searched the number of bound waters, the donors, the protons' places, the shape and the conformation. The lowest forms were then relaxed in B3LYP-D4 by PySCF, in C-PCM water with SMD's radii, with def2-SVP on H to F, def2-TZVP on heavier atoms (less the main groups' f functions), and diffuse functions on N, chalcogens and halogens. They were ranked by their free energy in ωB97M-V, the main method, less 8 kJ/mol for each bound water, which is our estimate of its gain from outer waters. The lowest was given outer waters, as were any close second and any likely form with one or two more bound waters, which may last only among outer ones. The lowest of those was then taken, by that method and the potential's vibrations, or by DFT's own where those were in doubt. It's used in every method. The model with no outer waters uses the form from which that cluster was begun, which needn't be its own lowest. Except under its clusters, a species is described below as it is with no outer waters.", "outer_waters": "The learned potential searched about 250 arrangements of the outer waters on that form, and B3LYP-D4 relaxed the whole of the likeliest cluster in which the solute keeps its protons and ligands. Its vibrations are from one-sided differences of DFT's forces, less the potential's estimate of their anharmonic error. A solute X has the chemical potential of X(H₂O)₁₂, less that of (H₂O)₁₂ at a twelfth of the liquid's concentration. One minimum so stands for the liquid's many arrangements. Bound waters may come off as it relaxes, which leaves more than 12 outer ones, and those further ones are subtracted at water's own chemical potential. The solute's conformation isn't searched again among the waters, so it may keep an inner hydrogen bond that they would really open. A free ligand, or an ion with only water's ligands, usually has the mean of two or three independent searches. Any CCSD(T) value with outer waters is ωB97M-V's, plus what CCSD(T) changes in the reaction without them, in which each proton is for this counted as H₃O⁺ less H₂O. There is none if a species has another form among the waters.", "free_energies": "All methods share the terms for nuclear motion: a rigid rotor with B3LYP-D4's unscaled harmonic vibrations, from differences of its forces, with Grimme's free-rotor entropy for modes under about 100 cm⁻¹. Small imaginary wavenumbers, which waters' nearly free turns often give, count as real. The terms include the spin's multiplicity and the symmetry number, which for a complex and its clusters is that of its donors on the nearest ideal polyhedron, halved if it's chiral and its ligand isn't. A linear complex has the whole molecule's, if that is larger. Other forms, conformers and orbital degeneracy aren't counted. Solutes are at 1 mol/L, and water is the pure liquid.", "energies": "Final energies are single points by PySCF, in the def2-TZVPD basis with density fitting, in SMD's continuum of water at 25 °C, with SMD18's radii for Br and I and at least 2 Å for each metal. Elements past Kr have def2's scalar-relativistic core potentials, and there is no other relativity, no spin–orbit coupling and no counterpoise correction. The second continuum is C-PCM, with 1.2 times the van der Waals radii (1.32 Å for H, and at least 2.4 Å for metals) and no surface tensions. The values in a vacuum are on the same structures. There most ions with two or more negative charges don't bind their last electrons, which only the basis holds in. CCSD(T) is a composite estimate of its basis limit in a vacuum, with ωB97M-V's solvation energy added: Hartree–Fock in quadruple zeta, MP2's correlation extrapolated from triple and quadruple zeta (both by PySCF), and Psi4's DLPNO-CCSD(T) less its local MP2 in triple zeta, with its normal cut-offs, but for a tight one on pairs and looser ones on triples. The bases are jun-cc-pV(n+d)Z for H, B to F and Al to Cl, cc-pwCVnZ for the d block, and aug-cc-pwCVnZ less its highest diffuse shell for the heavier p block, with core potentials from Cu on. The d block's outer cores and the heavier p block's d shells are correlated, and other cores are frozen. On 14 small reactions of ours, the local approximation was 0.014 eV (0.6% of their mean size) from canonical CCSD(T) on average, and at most 0.04 eV (3%), and bound every complex a little too weakly.", "water": "With outer waters, a water molecule's chemical potential is the step from (H₂O)₁₂ to (H₂O)₁₃, by the means of about 16 searches of each. Without them, it's that of one molecule in the continuum, at 55.34 mol/L.", "properties": "Charges, spins and Wiberg's bond orders are of ωB97M-V's orbitals in SMD, in intrinsic atomic orbitals that are built on the free atoms' Hartree–Fock orbitals. The frontier levels are that calculation's too, where the lowest empty one is often a diffuse state, and the dipole is about the centre of mass.", "tests": "Of 464 species that were searched again with twice the starts, 13 came out over 14 kJ/mol lower with outer waters, which is 2.5 powers of ten in a constant, and 13 as much higher. The largest fall was 25 kJ/mol. Of 925 searches of outer waters on ions that had several, 1 ended over 25 kJ/mol above their middle one, or the lower of two. Such a stray is left out, but wouldn't be noticed in a complex with a ligand, which nearly always has only one. In 189 reactions with no outer waters, ωB97M-V/def2-QZVPPD was 2.9 kJ/mol from the main method on average (4.2% of their free energies' mean size). In 189 reactions with no outer waters, ωB97M-V by Psi4 was 0.9 kJ/mol from the main method on average (1.3% of their free energies' mean size).", "runs": "The runs below include those on rival forms, whose warnings needn't apply to the forms that are used."}, "doubts": ["Some of these results are doubtful; see the notes after them."], "results": [{"model": "with 12 outer waters", "equation": "[Ag(H₂O)₄]⁺ + Cl⁻ ⇌ [AgCl(H₂O)₃] + H₂O", "known_error": "Against 553 binding constants that were measured, or follow from measured constants, ωB97M-V's values with 12 outer waters were 2.5 powers of ten off on average (50% of their mean size), with a mean error of +1.8. The other methods' average misses were: PBE0-D3(BJ) 3.3, r²SCAN-D4 2.9, CCSD(T) 2.5 (on 131). Between like-charged cases that differ only in the ion or the ligand, the 2741 changes were off by 67% of their measured mean size, and 92% of the 1754 of a power of ten or more had the right sign. Within one oxidation state, the 2708 changes were off by 67% of their measured mean size, and 92% of the 1736 of a power of ten or more had the right sign. The check of ωB97M-V, whose marks were 2 powers of ten, 50% and 85%, was missed. For the 270 with a ligand that we class, like this one, as binding by one donor, the mean error was +0.3, with a standard deviation of 1.9. For the 47 with this case's charges, the mean error was +0.0, with a standard deviation of 2.1. For the 23 with this ion, the mean error was +0.3, with a standard deviation of 2.7. For the 39 with this ligand, the mean error was −1.0, with a standard deviation of 2.0.", "scatter": "Independent searches of one solute's outer waters scatter by about 6 kJ/mol, which here is a standard deviation of about 1.4 in the value.", "log₁₀ K of binding": {"ωB97M-V": 2.0, "PBE0-D3(BJ)": 2.8, "r²SCAN-D4": 1.9}, "agreement": "The 3 methods agree in sign, and span 0.9, or 45% of ωB97M-V's value. They share the structures and the model of the water, whose errors aren't in that spread."}, {"model": "with no outer waters", "equation": "[Ag(H₂O)₅]⁺ + Cl⁻ ⇌ [AgCl(H₂O)₂] + 3 H₂O", "known_error": "Against 553 binding constants that were measured, or follow from measured constants, ωB97M-V's values with no outer waters were 9.3 powers of ten off on average (185% of their mean size), with a mean error of +9.3. The other methods' average misses were: PBE0-D3(BJ) 10.0, r²SCAN-D4 10.1, LC-ωPBE-D3(BJ) 10.4, CCSD(T) 9.1 (on 188). Between like-charged cases that differ only in the ion or the ligand, the 2741 changes were off by 121% of their measured mean size, and 93% of the 1754 of a power of ten or more had the right sign. Within one oxidation state, the 2708 changes were off by 120% of their measured mean size, and 93% of the 1736 of a power of ten or more had the right sign. The check of ωB97M-V, whose marks were 2 powers of ten, 50% and 85%, was missed. For the 270 with a ligand that we class, like this one, as binding by one donor, the mean error was +6.9, with a standard deviation of 5.1. For the 47 with this case's charges, the mean error was +7.4, with a standard deviation of 4.2. For the 23 with this ion, the mean error was +4.9, with a standard deviation of 3.1. For the 39 with this ligand, the mean error was +8.3, with a standard deviation of 4.2.", "log₁₀ K of binding": {"ωB97M-V": 12.7, "PBE0-D3(BJ)": 14.3, "r²SCAN-D4": 13.7, "LC-ωPBE-D3(BJ)": 14.2, "CCSD(T)": 15.8}, "agreement": "The 5 methods agree in sign, and span 3.1, or 24% of ωB97M-V's value. They share the structures and the model of the water, whose errors aren't in that spread.", "in_another_continuum": {"ωB97M-V in C-PCM": 8.8}}], "free_energy's_parts_kJ_per_mol": {"ωB97M-V energy in a vacuum": -378.0, "ωB97M-V SMD solvation": 349.2, "B3LYP-D4 nuclear motion, with spin and symmetry": -43.4, "total with no outer waters": -72.3, "ωB97M-V change to the model with outer waters": 60.9, "total with 12 outer waters": -11.4}, "species": [{"species": "[Ag(H₂O)₅]⁺", "spin": "singlet", "coordination_number": 5, "shape": "trigonal bipyramidal", "bonds_to_the_centre": [{"donor": "H₂O", "B3LYP-D4_lengths_Å": [2.478, 2.481, 2.489, 2.504, 2.505], "ωB97M-V_bond_orders": [0.09, 0.09, 0.09, 0.09, 0.09]}], "ωB97M-V_charges_e": {"Ag": 0.76, "H₂O, on average": 0.05}, "most_positive_proton": {"on": "O", "ωB97M-V_charge_e": 0.422, "B3LYP-D4_bond_length_Å": 0.97}, "ωB97M-V_levels_eV": {"highest filled": -9.679, "lowest empty": 0.232}, "ωB97M-V_dipole_D": 1.98, "ωB97M-V_SMD_solvation_energy_kJ_per_mol": -294.4, "CCSD_T1_diagnostic": 0.0101, "B3LYP-D4_zero_point_energy_kJ_per_mol": 302.8, "B3LYP-D4_symmetric_stretch_of_the_bonds_to_the_centre_cm⁻¹": 212, "symmetry_number": 6, "searched": {"relaxations by the learned potential": 264, "constitutions ranked by DFT": 9, "forms that DFT began to relax": 9}, "other_forms": [{"form": "[Ag(H₂O)₄]⁺", "spin": "singlet", "shape": "tetrahedral", "donors": {"H₂O": 4}, "free_energy_above_it_with_no_outer_waters_kJ_per_mol": {"ωB97M-V": -2.3, "PBE0-D3(BJ)": -3.1, "r²SCAN-D4": 1.9, "LC-ωPBE-D3(BJ)": -5.5}}, {"form": "[Ag(H₂O)₃]⁺", "spin": "singlet", "shape": "trigonal planar", "donors": {"H₂O": 3}, "free_energy_above_it_with_no_outer_waters_kJ_per_mol": {"ωB97M-V": -5.5, "PBE0-D3(BJ)": -7.2, "r²SCAN-D4": 1.0, "LC-ωPBE-D3(BJ)": -11.2}}, {"form": "[Ag(H₂O)₂]⁺", "spin": "singlet", "shape": "linear", "donors": {"H₂O": 2}, "free_energy_above_it_with_no_outer_waters_kJ_per_mol": {"ωB97M-V": -3.4, "PBE0-D3(BJ)": -7.4, "r²SCAN-D4": 3.2, "LC-ωPBE-D3(BJ)": -12.3}}], "forms_compared_with_outer_waters": {"about": "Each is from its own search, and as DFT left it. Their free energies are by ωB97M-V and the learned potential's vibrations, and are unsure by about 10 kJ/mol. ", "forms": [{"form": "[Ag(H₂O)₄]⁺", "spin": "singlet", "shape": "tetrahedral", "donors": {"H₂O": 4}, "free_energy_kJ_per_mol": 0}, {"form": "[Ag(H₂O)₃]⁺", "spin": "singlet", "shape": "T-shaped", "donors": {"H₂O": 3}, "free_energy_kJ_per_mol": 24}]}, "its_clusters_with_outer_waters": [{"its_form_in_this_cluster": {"form": "[Ag(H₂O)₄]⁺", "spin": "singlet", "shape": "tetrahedral", "donors": {"H₂O": 4}}, "hydrogen_bonds_given_to_the_outer_waters": 8, "hydrogen_bonds_taken_from_them": 4, "ωB97M-V_charge_on_them_e": 0.33, "B3LYP-D4_bonds_to_the_centre_Å": {"H₂O": [2.318, 2.388, 2.488, 2.581]}, "ωB97M-V_chemical_potential_less_that_with_no_outer_waters_kJ_per_mol": -4.4}, {"hydrogen_bonds_given_to_the_outer_waters": 10, "hydrogen_bonds_taken_from_them": 5, "ωB97M-V_charge_on_them_e": 0.33, "B3LYP-D4_bonds_to_the_centre_Å": {"H₂O": [2.447, 2.479, 2.513, 2.534, 2.548]}, "ωB97M-V_chemical_potential_less_that_with_no_outer_waters_kJ_per_mol": -2.5}]}, {"species": "Cl⁻", "spin": "singlet", "ωB97M-V_most_negative_donor's_charge_e": -1.0, "ωB97M-V_levels_eV": {"highest filled": -8.9, "lowest empty": 2.17}, "ωB97M-V_dipole_D": 0.0, "ωB97M-V_SMD_solvation_energy_kJ_per_mol": -269.7, "CCSD_T1_diagnostic": 0.0066, "B3LYP-D4_zero_point_energy_kJ_per_mol": 0.0, "symmetry_number": 1, "its_clusters_with_outer_waters": [{"hydrogen_bonds_given_to_the_outer_waters": 0, "hydrogen_bonds_taken_from_them": 4, "ωB97M-V_charge_on_them_e": -0.25, "ωB97M-V_chemical_potential_less_that_with_no_outer_waters_kJ_per_mol": -32.2}, {"hydrogen_bonds_given_to_the_outer_waters": 0, "hydrogen_bonds_taken_from_them": 4, "ωB97M-V_charge_on_them_e": -0.27, "ωB97M-V_chemical_potential_less_that_with_no_outer_waters_kJ_per_mol": -30.5}, {"hydrogen_bonds_given_to_the_outer_waters": 0, "hydrogen_bonds_taken_from_them": 4, "ωB97M-V_charge_on_them_e": -0.26, "ωB97M-V_chemical_potential_less_that_with_no_outer_waters_kJ_per_mol": -31.9}]}, {"species": "[AgCl(H₂O)₂]", "spin": "singlet", "coordination_number": 3, "shape": "distorted T-shaped", "opposite_each_other": ["Cl and H₂O"], "bonds_to_the_centre": [{"donor": "Cl", "B3LYP-D4_lengths_Å": [2.389], "ωB97M-V_bond_orders": [0.36]}, {"donor": "H₂O", "B3LYP-D4_lengths_Å": [2.267, 2.629], "ωB97M-V_bond_orders": [0.14, 0.05]}], "ωB97M-V_charges_e": {"Ag": 0.68, "Cl": -0.79, "H₂O, on average": 0.05}, "most_positive_proton": {"on": "O", "ωB97M-V_charge_e": 0.433, "B3LYP-D4_bond_length_Å": 0.971}, "ωB97M-V_levels_eV": {"highest filled": -9.413, "lowest empty": 0.415}, "ωB97M-V_dipole_D": 13.39, "ωB97M-V_SMD_solvation_energy_kJ_per_mol": -122.5, "CCSD_T1_diagnostic": 0.0122, "B3LYP-D4_zero_point_energy_kJ_per_mol": 124.3, "symmetry_number": 1, "searched": {"relaxations by the learned potential": 264, "constitutions ranked by DFT": 8, "forms that DFT began to relax": 7}, "other_forms": [{"form": "[AgCl(H₂O)]", "spin": "singlet", "shape": "linear", "donors": {"Cl": 1, "H₂O": 1}, "free_energy_above_it_with_no_outer_waters_kJ_per_mol": {"ωB97M-V": -3.3, "PBE0-D3(BJ)": -5.6, "r²SCAN-D4": -1.9, "LC-ωPBE-D3(BJ)": -6.4}}], "B3LYP-D4_harmonic_wavenumbers_cm⁻¹": "14i 37 69 71 103 126 239 253 278 303 419 533 1573 1576 3752 3764 3826 3844", "B3LYP-D4_atoms_Å": "Ag 0.000 0.000 0.000; Cl -0.010 -1.748 -1.628; O 0.095 2.378 -1.116; O 0.047 1.230 1.904; H -0.646 1.911 1.903; H -0.705 2.454 -1.660; H -0.025 3.043 -0.420; H -0.126 0.698 2.698", "forms_compared_with_outer_waters": {"about": "Each is from its own search, and as DFT left it. Their free energies are by ωB97M-V and the learned potential's vibrations, and are unsure by about 10 kJ/mol. ", "forms": [{"form": "[AgCl(H₂O)₃]", "spin": "singlet", "shape": "tetrahedral", "donors": {"Cl": 1, "H₂O": 3}, "free_energy_kJ_per_mol": 0}, {"form": "[AgCl(H₂O)₂]", "spin": "singlet", "shape": "T-shaped", "donors": {"Cl": 1, "H₂O": 2}, "free_energy_kJ_per_mol": 20}, {"form": "[AgCl(H₂O)]", "spin": "singlet", "shape": "linear", "donors": {"Cl": 1, "H₂O": 1}, "free_energy_kJ_per_mol": 22}]}, "its_clusters_with_outer_waters": [{"its_form_in_this_cluster": {"form": "[AgCl(H₂O)₃]", "spin": "singlet", "shape": "tetrahedral", "donors": {"Cl": 1, "H₂O": 3}}, "hydrogen_bonds_given_to_the_outer_waters": 5, "hydrogen_bonds_taken_from_them": 5, "ωB97M-V_charge_on_them_e": 0.03, "B3LYP-D4_bonds_to_the_centre_Å": {"Cl": [2.482], "H₂O": [2.438, 2.459, 2.56]}, "ωB97M-V_chemical_potential_less_that_with_no_outer_waters_kJ_per_mol": -1.2}], "the_first_cluster's_B3LYP-D4_atoms_Å": "Ag 0.000 0.000 0.000; Cl -0.627 1.949 1.403; O 1.733 -0.198 -1.703; O 0.638 -2.318 0.513; O -1.994 -0.685 -1.452; H 1.673 -1.146 -1.960; H 1.475 0.327 -2.504; H 1.489 -2.184 0.999; H 0.878 -2.665 -0.376; H -2.608 -1.008 -0.741; H -2.398 0.125 -1.799; O -1.147 -2.400 -3.338; H -1.802 -3.092 -3.516; H -1.549 -1.808 -2.647; O 3.596 0.354 0.202; H 2.989 0.191 -0.562; H 4.491 0.296 -0.163; O -3.700 1.019 1.757; H -3.695 0.122 1.350; H -2.798 1.363 1.587; O 2.901 -1.662 1.880; H 3.239 -0.926 1.303; H 3.622 -2.307 1.933; O 0.890 1.221 -3.853; H 1.604 1.599 -4.388; H 0.448 0.557 -4.442; O -0.410 -0.672 -5.346; H -0.688 -1.348 -4.680; H 0.186 -1.142 -5.948; O -1.528 -2.512 2.188; H -1.306 -1.738 2.761; H -0.767 -2.562 1.565; O 1.226 -2.882 -2.120; H 1.763 -3.582 -2.521; H 0.377 -2.847 -2.628; O -0.885 -0.275 3.693; H -1.751 -0.036 4.103; H -0.746 0.416 3.011; O -3.466 -1.517 0.646; H -4.199 -2.142 0.551; H -2.789 -1.957 1.239; O -3.427 0.502 4.447; H -3.625 0.688 3.493; H -4.009 -0.235 4.686; O 1.725 -1.088 4.388; H 2.123 -1.257 3.508; H 0.804 -0.811 4.201"}], "notes_on_the_results": {"doubts": ["[Ag(H₂O)₅]⁺: It has an imaginary wavenumber of 127i cm⁻¹, which was counted as real, so it may not be a minimum."]}, "run_times": ["a search by a learned potential (OrbMol-v2, with a cheap continuum), with single points by B3LYP-D4 in C-PCM water in PySCF, 3 runs (3 to 13 atoms): 18 to 96 s each on 8 vCPUs (AMD EPYC, Intel Xeon).", "relaxation of the likeliest forms by B3LYP-D4 in C-PCM water, in PySCF, 4 runs (3 to 13 atoms): 17 to 245 s each on 4 vCPUs (AMD EPYC, Intel Xeon).", "a search by a learned potential (OrbMol-v2, with a cheap continuum), with single points and forces by B3LYP-D4 in C-PCM water in PySCF, 2 runs (11 to 16 atoms): 84 to 85 s each on 8 vCPUs (Intel Xeon).", "relaxation of the likeliest forms by B3LYP-D4 in C-PCM water, in PySCF, 2 runs (16 atoms): 109 to 326 s each on 8 vCPUs (AMD EPYC).", "vibrations by B3LYP-D4 in C-PCM water, in PySCF, 6 runs (3 to 13 atoms): 5 to 359 s each on 4 vCPUs (AMD EPYC, Intel Xeon).", "def2-TZVPD single points in PySCF, in four functionals in SMD water, and in ωB97M-V also in C-PCM and a vacuum, 10 runs (1 to 16 atoms): 9 to 251 s each on 4 vCPUs (AMD EPYC, Intel Xeon).", "vibrations by B3LYP-D4 in C-PCM water, in PySCF (16 atoms): 132 s on 16 vCPUs (AMD EPYC).", "a search of outer waters by a learned potential (OrbMol-v2, with a cheap continuum), 10 runs (37 to 52 atoms): 419 to 799 s each on 32 vCPUs (AMD EPYC, Intel Xeon).", "relaxation with outer waters by B3LYP-D4 in C-PCM water, in PySCF, 10 runs (37 to 52 atoms): 310 to 782 s each on 16 vCPUs (AMD EPYC, Intel Xeon).", "def2-TZVPD single points in PySCF, in three functionals in SMD water, 6 runs (44 to 52 atoms): 511 to 901 s each on 16 vCPUs (AMD EPYC, Intel Xeon).", "vibrations with outer waters by B3LYP-D4 in C-PCM water, in PySCF, 9 runs (37 to 52 atoms): 642 to 1,834 s each on 32 vCPUs (AMD EPYC, Intel Xeon).", "single point by B3LYP-D4 in C-PCM water, in PySCF (1 atoms): 11 s on 4 vCPUs (AMD EPYC).", "def2-TZVPD single points in PySCF, in three functionals in SMD water, 4 runs (37 to 41 atoms): 535 to 875 s each on 8 vCPUs (AMD EPYC, Intel Xeon).", "a search for forms with more bound waters by a learned potential (OrbMol-v2, with a cheap continuum), with single points by B3LYP-D4 in C-PCM water in PySCF (11 atoms): 35 s on 8 vCPUs (AMD EPYC)."]}